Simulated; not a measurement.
{"material": "amorphous Ca₀.₇La₀.₃O₁.₁₅ on GaN", "family": "amorphous insulators on GaN and silicon carbide", "design": {"channel": "GaN", "host": "Ca", "guest": "La", "share": 0.3, "nitrogen": 0}, "what": "one cell of amorphous Ca₀.₇La₀.₃O₁.₁₅", "formula": "Ca33La14O54", "method": "Quenched from the melt with the learned potential PET-MAD, which also gave the vibrations, and relaxed with its cell in r²SCAN (our DFT code). The gap with vibrations is from one snapshot, so its difference from the gap at rest is noisy. A gap is at Γ. It passes over one filled level for every 20 anions, and up to as many empty ones that are spread over fewer than ten atoms. The optical permittivity is from r²SCAN in VASP.", "check_against_measurements": {"summary": "Barriers for holes were compared with 18 photoemission values from three groups, mostly of simple oxides on GaN. A change of insulator within one group's values was 0.63 eV off, against 1.03 eV for predicting no change, but among the metal oxides alone it was hardly better than predicting no change. Barriers for electrons failed the same check (1.6 eV off, no better than no change), and oxynitrides, the interface's own dipole and the other properties are unchecked.", "properties": {"barrier for holes": {"bar": "missed, with an error in a change of 0.63 eV, where 0.5 was allowed and predicting no change gives 1.03", "least_change_taken_as_resolved": "0.65 eV"}}, "failed": {"barrier for electrons": "an error in a change of 1.63 eV, against a bar of 0.50 and 1.60 for predicting no change"}}, "known_limit": "Against 12 measured cases on GaN and SiC, ten of this method's conduction edges were within about 0.8 eV, as often high as low. MgO's was about 3 eV too low, and that of an oxide of Al and Ti 1.5 eV too high. So a change in the barrier for electrons between insulators was no better than predicting none.", "caveats": ["By our own rule, a cell is partly crystallised if its cations' strongest Bragg peak is over half a perfect crystal's. Glassy ones have 0.15 to 0.4 of it, and some lie between.", "The hybrid's gaps of these glasses can miss those of real films by about 2 eV either way. Silica's is 9.9 eV against a measured 8.9 (Afanas'ev and Stesmans, 2000), and MgO's barriers on GaN are 2.3 eV for holes and 0.1 for electrons, against a measured 1.2 and 2.8 (Supardan and colleagues, 2019)."], "quench_ps": 13.8, "partly_crystallised": false, "density_g_cm3": 3.715, "optical_permittivity_zz": 3.321, "gap_ev": {"r2scan": 2.932, "hse06": 3.831, "dielectric_dependent_pbe0": 4.972, "dielectric_dependent_pbe0_with_vibrations": 4.705}, "cations": {"Ca": {"anions_around": 4.788, "median_bond_angstrom": 2.312}, "La": {"anions_around": 5.714, "median_bond_angstrom": 2.424}}, "largest_force_left_ev_angstrom": 0.041, "structure_from_learned_potential": {"lattice_angstrom": [[12.284, 0.0, 0.0], [0.0, 12.284, 0.0], [0.0, 0.0, 12.284]], "sites_fractional": [["O", 0.5353, 0.2534, 0.5789], ["O", 0.6325, 0.1412, 0.3884], ["O", 0.7774, 0.9071, 0.2878], ["O", 0.6365, 0.2117, 0.1359], ["Ca", 0.2194, 0.7018, 0.1769], ["O", 0.3513, 0.7858, 0.2758], ["O", 0.1216, 0.5764, 0.2712], ["O", 0.6509, 0.8306, 0.7589], ["O", 0.1199, 0.0162, 0.6524], ["Ca", 0.0978, 0.8789, 0.7893], ["Ca", 0.7884, 0.1318, 0.4726], ["O", 0.501, 0.0288, 0.7389], ["O", 0.1251, 0.5203, 0.6504], ["Ca", 0.2194, 0.3977, 0.7434], ["La", 0.6681, 0.3803, 0.6888], ["O", 0.1192, 0.0562, 0.1899], ["Ca", 0.8559, 0.0476, 0.9525], ["O", 0.2631, 0.8304, 0.7218], ["La", 0.947, 0.3053, 0.3675], ["La", 0.9454, 0.354, 0.912], ["Ca", 0.9407, 0.3317, 0.6281], ["La", 0.6662, 0.0497, 0.2253], ["La", 0.6024, 0.6553, 0.6453], ["Ca", 0.4756, 0.8454, 0.1529], ["O", 0.2789, 0.028, 0.455], ["Ca", 0.8346, 0.802, 0.8082], ["Ca", 0.7909, 0.3047, 0.1595], ["La", 0.3201, 0.7764, 0.928], ["O", 0.6337, 0.5622, 0.8067], ["O", 0.7756, 0.2953, 0.5513], ["Ca", 0.5982, 0.731, 0.9111], ["O", 0.0664, 0.289, 0.7601], ["O", 0.3889, 0.4936, 0.6816], ["Ca", 0.2029, 0.8862, 0.5507], ["Ca", 0.5557, 0.0101, 0.9295], ["O", 0.7807, 0.3971, 0.3173], ["Ca", 0.7835, 0.5421, 0.9153], ["Ca", 0.451, 0.8634, 0.696], ["Ca", 0.0855, 0.2136, 0.1176], ["La", 0.2775, 0.3644, 0.2798], ["O", 0.1929, 0.7069, 0.4912], ["Ca", 0.4555, 0.1944, 0.1592], ["O", 0.4485, 0.7072, 0.7952], ["O", 0.9651, 0.5215, 0.9973], ["Ca", 0.6244, 0.2535, 0.9536], ["Ca", 0.0956, 0.9109, 0.0609], ["Ca", 0.7953, 0.5384, 0.4346], ["Ca", 0.0828, 0.6202, 0.9028], ["O", 0.5364, 0.3421, 0.8187], ["O", 0.7721, 0.3663, 0.985], ["O", 0.2561, 0.5706, 0.8565], ["O", 0.456, 0.7416, 0.5581], ["O", 0.456, 0.1492, 0.9753], ["O", 0.4555, 0.7128, 0.0307], ["O", 0.2725, 0.2407, 0.137], ["O", 0.7712, 0.9752, 0.5596], ["O", 0.7001, 0.1024, 0.8779], ["O", 0.1606, 0.9998, 0.9125], ["O", 0.8557, 0.1483, 0.2847], ["O", 0.4297, 0.2799, 0.3473], ["Ca", 0.7845, 0.813, 0.1179], ["Ca", 0.4465, 0.2025, 0.7411], ["O", 0.9756, 0.1683, 0.52], ["O", 0.7898, 0.6704, 0.5782], ["Ca", 0.9667, 0.5323, 0.1827], ["O", 0.1545, 0.7442, 0.0084], ["La", 0.7942, 0.8173, 0.4504], ["La", 0.2846, 0.6462, 0.6765], ["La", 0.9607, 0.9872, 0.2714], ["O", 0.3253, 0.4972, 0.4134], ["La", 0.2729, 0.9631, 0.2669], ["La", 0.465, 0.1245, 0.4498], ["O", 0.8731, 0.6708, 0.3248], ["O", 0.9744, 0.8838, 0.4532], ["O", 0.92, 0.972, 0.7921], ["O", 0.7735, 0.7176, 0.9617], ["O", 0.9949, 0.7203, 0.7752], ["O", 0.4644, 0.0349, 0.2604], ["O", 0.8585, 0.4445, 0.7549], ["Ca", 0.9435, 0.5878, 0.6595], ["Ca", 0.3677, 0.6793, 0.4157], ["O", 0.1162, 0.8406, 0.2399], ["O", 0.2988, 0.2639, 0.636], ["La", 0.1387, 0.5146, 0.4639], ["O", 0.6309, 0.9134, 0.0759], ["Ca", 0.2901, 0.0863, 0.005], ["O", 0.326, 0.9218, 0.0737], ["Ca", 0.4213, 0.3954, 0.5393], ["Ca", 0.9484, 0.9961, 0.6028], ["Ca", 0.0647, 0.1145, 0.8135], ["Ca", 0.6398, 0.3298, 0.4195], ["O", 0.1477, 0.3172, 0.4037], ["O", 0.9544, 0.4648, 0.4933], ["O", 0.9844, 0.3476, 0.1875], ["O", 0.9816, 0.1795, 0.9697], ["Ca", 0.6833, 0.0088, 0.7174], ["La", 0.1714, 0.1685, 0.5418], ["O", 0.6156, 0.4862, 0.5343], ["Ca", 0.454, 0.5148, 0.847], ["Ca", 0.0457, 0.7346, 0.3634], ["O", 0.9134, 0.9374, 0.0911]]}, "structure_after_r2scan": {"lattice_angstrom": [[12.332, -0.156, -0.023], [-0.156, 12.29, -0.493], [-0.023, -0.493, 12.204]], "sites_fractional": [["O", 0.5342, 0.2675, 0.5827], ["O", 0.6331, 0.1359, 0.3922], ["O", 0.7783, 0.8907, 0.287], ["O", 0.6307, 0.1742, 0.116], ["Ca", 0.1973, 0.6936, 0.1653], ["O", 0.3363, 0.7772, 0.2634], ["O", 0.1163, 0.5748, 0.2733], ["O", 0.6318, 0.8849, 0.7966], ["O", 0.1293, 0.0226, 0.6553], ["Ca", 0.0983, 0.8823, 0.797], ["Ca", 0.7894, 0.1252, 0.4772], ["O", 0.4972, 0.0406, 0.6419], ["O", 0.1267, 0.523, 0.6515], ["Ca", 0.2089, 0.4048, 0.7496], ["La", 0.6599, 0.3864, 0.6916], ["O", 0.1163, 0.0599, 0.2102], ["Ca", 0.8594, 0.046, 0.9445], ["O", 0.2693, 0.8369, 0.7387], ["La", 0.9469, 0.2966, 0.3631], ["La", 0.9338, 0.3567, 0.9235], ["Ca", 0.9382, 0.3312, 0.6338], ["La", 0.672, 0.0325, 0.2317], ["La", 0.5813, 0.6453, 0.6384], ["Ca", 0.4751, 0.8328, 0.1547], ["O", 0.2776, 0.0283, 0.4529], ["Ca", 0.8288, 0.8035, 0.7804], ["Ca", 0.7879, 0.2843, 0.1552], ["La", 0.3246, 0.768, 0.9306], ["O", 0.6345, 0.5727, 0.802], ["O", 0.7737, 0.2896, 0.56], ["Ca", 0.6029, 0.748, 0.9132], ["O", 0.0616, 0.2966, 0.7696], ["O", 0.4235, 0.521, 0.6687], ["Ca", 0.2304, 0.8941, 0.5663], ["Ca", 0.5905, 0.0152, 0.9479], ["O", 0.7814, 0.3848, 0.316], ["Ca", 0.78, 0.5494, 0.9155], ["Ca", 0.4576, 0.8785, 0.7072], ["Ca", 0.0918, 0.1948, 0.1068], ["La", 0.2799, 0.3562, 0.2819], ["O", 0.1922, 0.7135, 0.4968], ["Ca", 0.4631, 0.1782, 0.1947], ["O", 0.4552, 0.7192, 0.792], ["O", 0.9685, 0.53, 0.0076], ["Ca", 0.6162, 0.2603, 0.95], ["Ca", 0.0886, 0.9151, 0.0629], ["Ca", 0.7941, 0.5295, 0.4416], ["Ca", 0.0753, 0.6217, 0.8941], ["O", 0.5297, 0.3526, 0.8262], ["O", 0.762, 0.3767, 0.0005], ["O", 0.2602, 0.573, 0.8531], ["O", 0.4415, 0.7511, 0.5586], ["O", 0.4592, 0.1237, 0.9062], ["O", 0.4606, 0.6931, 0.0222], ["O", 0.2926, 0.2216, 0.1335], ["O", 0.7758, 0.9726, 0.5648], ["O", 0.7132, 0.123, 0.8699], ["O", 0.1491, 0.0223, 0.9326], ["O", 0.8461, 0.1388, 0.2877], ["O", 0.4262, 0.2777, 0.3549], ["Ca", 0.7945, 0.8124, 0.1047], ["Ca", 0.442, 0.2041, 0.7397], ["O", 0.9774, 0.1625, 0.5153], ["O", 0.7876, 0.685, 0.5986], ["Ca", 0.957, 0.5201, 0.193], ["O", 0.1491, 0.7535, 0.9983], ["La", 0.7958, 0.8075, 0.4514], ["La", 0.2909, 0.6504, 0.6716], ["La", 0.9612, 0.9838, 0.2826], ["O", 0.3195, 0.5, 0.4193], ["La", 0.2714, 0.9595, 0.2636], ["La", 0.4707, 0.1057, 0.4721], ["O", 0.8801, 0.6552, 0.3426], ["O", 0.9682, 0.8828, 0.4508], ["O", 0.9312, 0.9708, 0.7882], ["O", 0.7821, 0.7285, 0.9398], ["O", 0.9954, 0.7256, 0.7744], ["O", 0.4685, 0.0143, 0.2673], ["O", 0.8587, 0.4499, 0.764], ["Ca", 0.9393, 0.587, 0.6615], ["Ca", 0.3545, 0.6822, 0.407], ["O", 0.1041, 0.8378, 0.2354], ["O", 0.2959, 0.275, 0.6403], ["La", 0.1311, 0.5155, 0.4616], ["O", 0.6324, 0.8947, 0.0751], ["Ca", 0.311, 0.0792, 0.9916], ["O", 0.3397, 0.9229, 0.0696], ["Ca", 0.4132, 0.3906, 0.5357], ["Ca", 0.9549, 0.9963, 0.6038], ["Ca", 0.0679, 0.1227, 0.8164], ["Ca", 0.6395, 0.3199, 0.4247], ["O", 0.1471, 0.3157, 0.4032], ["O", 0.9495, 0.4579, 0.4992], ["O", 0.9844, 0.3333, 0.1825], ["O", 0.972, 0.1862, 0.9684], ["Ca", 0.6741, 0.031, 0.7068], ["La", 0.1714, 0.1695, 0.5379], ["O", 0.6253, 0.4865, 0.5276], ["Ca", 0.4579, 0.5299, 0.8535], ["Ca", 0.0504, 0.7371, 0.3699], ["O", 0.9106, 0.9488, 0.0911]]}, "run_times": ["r²SCAN and HSE06 on the channel's crystal in our DFT code (4 atoms): 11 s on 16 vCPUs (Intel Xeon).", "melt, quench and vibrations of the glass with PET-MAD, 6 runs (101 atoms): 1,682 to 1,901 s each on 4 vCPUs (AMD EPYC).", "r²SCAN relaxation of the glass in our DFT code, 6 runs (101 atoms): 127 to 411 s each on 16 vCPUs (AMD EPYC, Intel Xeon).", "levels of the glass in our DFT code, once with HSE06 and twice with dielectric-dependent PBE0, 6 runs (101 atoms): 355 to 409 s each on 16 vCPUs (AMD EPYC).", "melt and quench of the insulator on the channel with PET-MAD, 10 runs (291 atoms): 1,106 to 3,880 s each on 16 vCPUs (AMD EPYC).", "r²SCAN relaxation of the stack in our DFT code, 10 runs (381 atoms): 609 to 1,574 s each on 16 vCPUs (AMD EPYC, Intel Xeon)."]}